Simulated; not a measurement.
{"formula": "Na2PuSbTe4", "space_group": "P2/m", "property": "magnetic ordering temperature, exchange couplings and magnons", "method": {"name": "r²SCAN+rVV10 fit to collinear orders' energies, with a classical Monte Carlo", "program": "The DFT code and UppASD 6.0.2", "known_error": "Our tests had too few crystals with such spins to give its error."}, "notes": ["The couplings are from the energies of collinear orders, with the relaxed crystal held. 20 runs were made, in cells of up to 32 atoms. The k-meshes have 24 to 48 points.", "The Curie–Weiss temperature is much rougher than an ordering temperature, and can have the wrong sign where couplings compete.", "With the same couplings, quantum spins S would have mean-field and Curie–Weiss temperatures (S + 1)/S times as large as these classical ones.", "The remaining notes are on the crystal's structure and ground state.", "A partly filled 5f shell has several states in r²SCAN, and a calculation can end in one that is up to 0.1 eV per atom above the lowest, with another gap and another ranking of the magnetic orders.", "With moments on an open 5f shell, the gap in r²SCAN+rVV10 was typically one to two thirds of HSE06's in our tests, both without spin–orbit coupling, which may narrow them.", "r²SCAN+rVV10 can choose the wrong magnetic order, or give one to a crystal that really has none."], "caution": "Some of these results are doubtful; see the notes after them.", "structure": {"cell": {"a": 7.734, "b": 4.472, "c": 7.815, "beta": 109.41}, "sites": [["Na", "1a", 0, 0, 0], ["Na", "1e", 0.5, 0.5, 0], ["Pu", "1f", 0, 0.5, 0.5], ["Sb", "1g", 0.5, 0, 0.5], ["Te", "2m", 0.2512, 0, 0.7379], ["Te", "2n", 0.2593, 0.5, 0.2649]], "relaxed_in": "r²SCAN+rVV10", "starting_structure": "a calculated one from the Alexandria database"}, "values": {"neel_temperature_K": null}, "ground_state": {"method": "r²SCAN+rVV10", "program": "dft", "energy_above_hull_meV_per_atom": 8, "magnetic_order": "antiferromagnetic"}, "notes_on_the_results": {"notes": ["The fit is too poor for any of the figures below to be given as a value. Such a misfit comes from couplings of more than two spins, from orbitals that are filled differently in different orders, or from longer couplings than could be fitted.", "They are fitted to E = −Σ J e·e over pairs of unit vectors, so a positive J favours parallel spins. There are 7 couplings, out to 9.0 Å, which take in those of longer bonds. Of the couplings, 6 are too small to tell from none, and taken as none. The fit misses the energies by 2.9 meV per spin, where those energies span 9.9 meV per spin. The spins are Pu 5.0 μB, by the orders' net moments. Spin–orbit coupling is left out, and the functional describes the f moments of Pu badly, so what follows may be far from the truth.", "The chief couplings in meV, each with the first atom's number of such neighbours: Pu–Pu +2.24 (2 at 8.94 Å).", "All of one atom's couplings add up to: Pu +4.47 meV.", "In the model this order is stable against every small turn, so no spiral, canting or other order lies lower.", "In a classical Monte Carlo (UppASD) it is disordered even at a twenty-fifth of the 17 K of mean field, so no ordering temperature or magnons are given. Its couplings of over a twentieth of the strongest join the spins only into chains. The Curie–Weiss temperature is +17 K for these classical spins.", "The remaining notes are on the crystal's structure and ground state.", "The ground state's moments on plutonium are the spins alone, without the orbital moments that spin–orbit coupling brings. The real moments on plutonium, and their order, may be quite different, or they may vanish."]}, "run_times": {"this_property": ["r²SCAN+rVV10 single point, 20 runs (spin-polarised): from 2.4 min (16 atoms, 48 k-points) to 12 min (32 atoms, 24 k-points) on 16 vCPUs, summing to 89 min.", "UppASD, classical Heisenberg Monte Carlo temperature scan with the model's ground state and spin waves (2 spins and 2 couplings per cell, supercells of some thousands of spins): 6 s on 16 vCPUs (Intel Xeon).", "Together these used 24 vCPU-hours."]}}